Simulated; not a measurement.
{"formula": "Rb2VI2Cl4", "space_group": "I4/mmm", "property": "magnetic ground state among collinear orders", "method": {"name": "r²SCAN+U+rVV10 (U = 1 eV on V)", "program": "dft", "known_error": "On oxides and halides with a U in our tests, it told rightly whether a magnet has a net moment or is an antiferromagnet in 158 of 184, missed measured ordered moments by 0.3 μB on average, and gave an order to 10 of 11 that really have none. Its competing phases and elements may have used any of our builds. Put on one zero, their energies agreed within 0.13 meV per atom in nine of ten, but about one magnetic run in fifty ended in another state."}, "notes": ["The moments are spins alone, and a site's is that within a sphere whose radius is about 0.4 of its atom's shortest bond.", "The values with spin–orbit coupling rest on a further run, with no atom moved and the spins started along c. All the others leave it out.", "In our tests on five chlorides and bromides, the gap in r²SCAN with a U was up to 1.5 eV too narrow.", "With spin–orbit coupling a gap in r²SCAN+U+rVV10 is usually too narrow, so it needn't be nearer the real one than the gap without.", "A U can give moments to a compound with one d electron that really has none, as it does the metal SrVO₃, and VO₂, whose ions really pair."], "caution": "Some of these results are doubtful; see the notes after them.", "values": {"magnetic_order": "ferromagnetic", "kind_of_order_is_decided_in_this_method": false, "net_moment_μB_per_formula_unit": 1.0, "magnetisation_T": 0.042, "site_moments_μB": {"V": 1.02}, "with_spin_orbit": {"sizes_of_spin_moments_μB": {"V": 1.03}, "net_spin_moment_μB_per_formula_unit": 1.01}, "without_it_on_the_same_k_points": {"sizes_of_spin_moments_μB": {"V": 1.02}, "net_spin_moment_μB_per_formula_unit": 1.0}, "list_of_orders": [{"order": "parallel spins", "energy_meV_per_magnetic_atom": 0}, {"order": "spins opposed in half of the V–V pairs at 7.31 Å and half at 7.41 Å", "energy_meV_per_magnetic_atom": 0.6}, {"order": "spins opposed in half of the V–V pairs at 7.31 Å and all at 7.41 Å", "energy_meV_per_magnetic_atom": 0.7}, {"order": "spins opposed in all of the V–V pairs at 7.31 Å and none at 7.41 Å", "energy_meV_per_magnetic_atom": 1.3}]}, "structure": {"cell": {"a": 7.409, "c": 10.206}, "sites": [["Rb", "4d", 0, 0.5, 0.25], ["V", "2a", 0, 0, 0], ["I", "4e", 0, 0, 0.2699], ["Cl", "8h", 0.2199, 0.2199, 0]], "relaxed_in": "r²SCAN+U+rVV10 (U = 1 eV on V)", "starting_structure": "a calculated one from the Alexandria database"}, "ground_state": {"method": "r²SCAN+U+rVV10", "program": "dft", "energy_above_hull_meV_per_atom": 104}, "notes_on_the_results": {"notes": ["By their coarse meshes of k-points, the list's energies can be several meV off.", "The magnetic order is undecided, since the lowest states are too close to rank with confidence. One of them has opposed spins and no net moment, and the values are for another. The spins lie 7.3 Å or more apart and hardly couple, so they would be paramagnetic at all but the lowest temperatures.", "This is the lowest state found from five collinear starts. The list's distances and energies, per V, are from rougher runs with fewer k-points, on the structure relaxed from parallel spins. With the full k-points, and relaxed only where that promised a gain, the best other state lies 0.6 meV per V higher. The gap depends on the order: in r²SCAN+U+rVV10 and on the same k-points, another state, with opposed spins and no net moment, has a gap that is 0.10 eV wider. The list leaves out the state without moments, which lies at +822.", "The electrons with a U may settle in several states, and this is the lowest that a search found in this cell. The orbitals with a U have less symmetry than the starting structure, and the atoms were free to follow. A run that starts from free atoms' orbitals, with high parallel spins, ends instead in a metal. That lies 25 meV per atom above the lowest state that a search of the orbitals finds, with both on a starting guess that a learned potential had relaxed and DFT hadn't."]}}